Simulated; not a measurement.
{"property": "migration barrier of a dopant or an impurity", "host": "CaF2", "host_structure": "fluorite-type", "guest": "Cl", "defect": "interstitial Cl", "charge": 1, "unpaired_electrons": 0, "choice_of_charge": "A rough first look in r²SCAN tried the charges +1 and −1. This one was taken as the lowest of those over part of the gap. It needn't be the stable one at a given Fermi level.", "definition": "The highest point of the lowest path that was found on which the guest can travel without end in at least one direction, counted from the defect's lowest form (a form is a relaxed local minimum), at a fixed charge and spin. As for diffusion in equilibrium, the path needn't pass through that form, though a guest that starts there has to get out of it first. The guest may take a host atom's site while that atom stays beside it (within 3.3 Å for the lowest form, unless the path has a lower one, and about 4.7 Å on the way, or 0.3 Å more in the larger cell). It leaves out the energy to form the defect, and any trapping at others.", "method": "Plane-wave PAW DFT in our DFT code, on the host's r²SCAN lattice, with the supercell fixed and all atoms free. Forms were relaxed from many starts and joined by climbing-image elastic bands, in r²SCAN at 420 eV, in 81 sites with one mean-value k-point. The search then went on from its low forms and hops in 324 sites with the Γ point. In all it took 87 relaxations and 52 bands in r²SCAN. r²SCAN's barrier is from single points on the deciding structures, at 520 eV with one mean-value k-point. HSE06's adds to each of those the change from r²SCAN to HSE06 in the 81-site cell, where both relaxed the forms and the bands. HSE06 had no search of its own. The barrier has no spin polarisation. Single points at 420 eV, with the searches' k-points, then tested the lowest form and the highest saddle against r²SCAN's triplet and, if that lay under 2.5 eV above, against a start with opposite spins. Warnings about magnetism can come from those. A charged cell has a uniform background, and no correction, which would nearly cancel in a barrier. There is no zero-point, thermal, spin–orbit or added dispersion term.", "known_errors": "Against measured barriers of interstitials, r²SCAN missed 13 in covalent semiconductors, mostly silicon, by 0.11 eV on average (at worst 0.75 too low); 5 of H, Li and He in TiO₂, SnO₂ and In₂O₃ by 0.42 eV on average (at worst 1.15 too low); and 10 loosely measured ones, most in nitrides, by 0.43 eV on average (at worst 1.15 too low). HSE06 did about as well. None was of a halogen or in HfO₂, ZrO₂ or Al₂O₃, and a measured barrier can include trapping or be along a harder direction. The search can miss a lower form or path. A second one, with other random starts and twice the effort, moved 3 of 97 barriers by over 0.1 eV. VASP, on the same structures, came within 0.02 eV of 18 r²SCAN barriers of closed-shell defects in hosts with a gap, on average, and 0.11 at worst.", "migration_barrier_eV": {"r2SCAN": 1.01, "HSE06": 1.05}, "r2SCAN_barrier_is_for_travel": "in all three dimensions", "directions": {"about": "These are r²SCAN's as relaxed, and those by extent count from form A. Directions and planes are in the conventional cell, and stand for their equivalents, which together may span more dimensions than one path does. All but the lowest had a lighter search, and so are upper bounds.", "r2SCAN_barriers_by_extent_of_travel_eV": {"in all three dimensions": 1.02}}, "path": {"about": "Structures and energies here are r²SCAN's as relaxed, before the final single points, and energies count from form A. A letter stands for all of a form's copies by symmetry, and a hop may be taken either way. Up to five of the lowest forms are listed, with those on the path. Other atoms than those named may lie well off their sites.", "forms": {"A": {"r2SCAN_energy_eV": 0.0, "is": "Cl between the sites. Nearest to the guest are 2 F at 1.80 Å."}, "B": {"r2SCAN_energy_eV": 0.68, "is": "Cl between the sites. Nearest to the guest are 2 F at 1.89 Å."}, "C": {"r2SCAN_energy_eV": 1.11, "is": "Cl between the sites. Nearest to the guest are 2 F at 1.81 to 1.91 Å."}}, "hops": [{"hop": 1, "between": ["A", "A"], "largest_moves": "Cl by 1.9 Å", "r2SCAN_energies_along_it_eV": [0.0, 0.13, 0.43, 0.88, 1.01, 1.02, 0.78, 0.43, 0.06, 0.0], "is_the_highest": true}], "a_sequence_of_hops_that_repeats": [1], "at_the_highest_saddle": "Nearest to the guest are 1 F at 1.66 Å."}, "r2SCAN_as_relaxed_by_sites_in_the_supercell_eV": {"81": 0.88, "324": 1.02, "81, for the larger cell's form and saddle": 0.87}, "structures": {"about": "The cells are the host's r²SCAN ones. The atoms are those within 4.5 Å of the guest, in Å from it, as r²SCAN relaxed them. The saddle needn't lie beside the lowest form.", "space_group": "Fm-3m (225)", "conventional_cell_ang": [[5.439, 0.0, 0.0], [0.0, 5.439, 0.0], [0.0, 0.0, 5.439]], "supercell_ang": [[0.0, 0.0, 16.316], [16.316, 0.0, 0.0], [0.0, 16.316, 0.0]], "lowest_form": ["Cl 0.00 0.00 0.00", "F -0.01 -1.80 -0.01", "F 0.01 1.80 0.01", "Ca -1.79 0.00 -1.79", "Ca 1.79 0.00 1.79", "F 2.69 -1.38 0.14", "F 0.14 -1.38 2.69", "F -2.69 1.38 -0.14", "F -0.14 1.38 -2.69", "F -0.14 -1.37 -2.70", "F -2.70 -1.37 -0.14", "F 2.70 1.37 0.14", "F 0.14 1.37 2.70", "Ca 1.43 -2.86 -1.43", "Ca -1.43 -2.86 1.43", "Ca 1.43 2.86 -1.43", "Ca -1.43 2.86 1.43", "F 2.66 -1.37 -2.66", "F 2.66 1.37 -2.66", "F -2.66 -1.37 2.66", "F -2.66 1.37 2.66", "F 0.00 -4.18 0.00", "F 0.00 4.19 0.00", "Ca 4.05 0.00 -1.31", "Ca 1.31 0.00 -4.05", "Ca -4.05 0.00 1.31", "Ca -1.31 0.00 4.05", "F -2.93 -1.45 -2.93", "F 2.93 1.45 2.93", "F 2.93 -1.45 2.93", "F -2.93 1.45 -2.93"], "highest_saddle": ["Cl 0.00 0.00 0.00", "F 0.84 -1.16 -0.84", "F -0.31 2.42 0.31", "Ca 1.37 1.67 -1.37", "F 2.61 0.11 0.29", "F -0.28 0.12 -2.61", "Ca 1.22 -1.54 1.87", "Ca -1.87 -1.55 -1.21", "F -0.40 -2.76 0.40", "F -0.31 0.00 2.86", "F -2.86 0.00 0.31", "Ca -1.83 1.49 1.83", "F 2.51 0.12 -2.51", "F -0.38 -2.74 -2.46", "F 2.46 -2.74 0.38", "F 2.46 2.83 0.20", "F -0.20 2.84 -2.46", "F -3.02 -0.04 -2.45", "F 2.45 -0.04 3.03", "F -0.32 2.75 3.01", "F -3.01 2.75 0.32", "F -0.24 -2.75 3.09", "F -3.09 -2.75 0.25", "Ca 1.07 -1.31 -3.83", "Ca 3.83 -1.32 -1.07", "F 2.39 -2.65 -2.39", "F -3.05 0.03 3.05", "Ca 1.05 -4.07 -1.05", "Ca 3.86 1.39 1.64", "Ca -1.64 1.39 -3.86"]}, "warnings_in_any_run_including_those_set_aside": {"cutoff_below_recommended": "The cutoff of 420 eV is below the recommended 500 eV.", "neb_end_point": "The first end point is at least 0.477 eV higher than another geometry on the same side of the energy maximum, so the barrier from this end point is underestimated."}, "run_times": ["a first look at one charge, with several r²SCAN relaxations side by side, in our DFT code (82 atoms): 136 s on 16 vCPUs (AMD EPYC).", "a stretch of the search, which is many r²SCAN relaxations and elastic bands, in our DFT code, 3 runs (82 to 325 atoms): 196 to 6,010 s each on 16 vCPUs (AMD EPYC).", "r²SCAN single point, in our DFT code, 2 runs (82 atoms): 19 to 34 s each on 16 vCPUs (AMD EPYC).", "r²SCAN single point, at the higher cutoff and on the finer mesh, in our DFT code, 2 runs (325 atoms): 184 to 201 s each on 16 vCPUs (AMD EPYC).", "relaxations in r²SCAN and then in HSE06, in our DFT code (82 atoms): 109 s on 16 vCPUs (AMD EPYC).", "elastic bands in r²SCAN and then in HSE06, with their ends' relaxations, in our DFT code (82 atoms): 419 s on 16 vCPUs (AMD EPYC).", "HSE06 single point, in our DFT code (82 atoms): 61 s on 16 vCPUs (AMD EPYC).", "r²SCAN single points that test a closed shell against spin-polarised states, in our DFT code, 3 runs (82 to 325 atoms): 71 to 534 s each on 16 vCPUs (AMD EPYC)."]}